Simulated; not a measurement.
{"formula": "BaNi10P6", "space_group": "Cmce", "property": "electric field gradients and quadrupole couplings", "method": {"name": "r²SCAN", "program": "our DFT code", "known_error": "In our tests on 74 crystals, 83 quadrupole couplings of various elements lay typically 10% from the measured ones, and within 25% four times in five, though small ones can be far off."}, "notes": ["The gradients are for atoms at rest. Vzz is the tensor's principal value of largest size. A coupling is the size of eQVzz/h, for the isotope's tabulated quadrupole moment Q (Stone, IAEA, INDC(NDS)-0833, 2021). A site's number counts its element's sites in the structure's order.", "The gradient at Ni1, Ni2, Ni3 and Ni4 is less sure than the known error says. In our repeats of gradients over 0.3 × 10²¹ V/m² that passed our other checks, our DFT code's and VASP's sizes differed by over a quarter at 17 of 48 sites of Ni and 12 of 44 of Ir, against 4% of all others."], "caution": "Some of these results are doubtful; see the notes after them.", "values": {"sites": {"Ba": {"Vzz_1e21_V_per_m2": 5.02, "asymmetry": 0.81, "Vzz_axis": "at 88° to its shortest bond (to P)", "isotope": "137Ba", "quadrupole_coupling_size_MHz": 28.6, "highest_NQR_line_MHz": 15.8}, "Ni1": {"Vzz_1e21_V_per_m2": 4.68, "asymmetry": 0.66, "isotope": "61Ni", "quadrupole_coupling_size_MHz": 18.3, "highest_NQR_line_MHz": 9.81}, "Ni2": {"Vzz_1e21_V_per_m2": -1.8, "asymmetry": 0.42, "isotope": "61Ni", "quadrupole_coupling_size_MHz": 7.05, "highest_NQR_line_MHz": 3.63}, "Ni3": {"Vzz_1e21_V_per_m2": -2.16, "asymmetry": 0.25, "isotope": "61Ni", "quadrupole_coupling_size_MHz": 8.45, "highest_NQR_line_MHz": 4.27}, "Ni4": {"Vzz_1e21_V_per_m2": -2.13, "asymmetry": 0.65, "isotope": "61Ni", "quadrupole_coupling_size_MHz": 8.35, "highest_NQR_line_MHz": 4.46}, "P1": {"Vzz_1e21_V_per_m2": 3.03, "asymmetry": 0.39}, "P2": {"Vzz_1e21_V_per_m2": -1.54, "asymmetry": 0.39}, "P3": {"Vzz_1e21_V_per_m2": -2.36, "asymmetry": 0.75}}}, "structure": {"cell": {"a": 6.374, "b": 16.142, "c": 8.717}, "sites": [["Ba", "4a", 0, 0, 0], ["Ni", "8e", 0.25, 0.1617, 0.25], ["Ni", "8f", 0, 0.0458, 0.618], ["Ni", "8f", 0, 0.2095, 0.7931], ["Ni", "16g", 0.1988, 0.175, 0.5285], ["P", "8e", 0.25, 0.3897, 0.25], ["P", "8f", 0, 0.0895, 0.3729], ["P", "8f", 0, 0.2088, 0.074]], "relaxed_in": "r²SCAN", "starting_structure": "a calculated one from the Materials Project"}, "ground_state": {"method": "r²SCAN", "program": "our DFT code", "energy_above_hull_meV_per_atom": 5, "magnetic_order": "none"}, "notes_on_the_results": {"notes": ["At Ni1, Ni2, Ni3, Ni4, P1, P2 and P3, a coarser mesh of k-points may change the gradient by up to a quarter, or by 0.04 × 10²¹ V/m² where it is small.", "Where the asymmetry is near 1, Vzz's sign and axis say little."]}, "run_times": {"this_property": ["Our DFT code, r²SCAN single point with electric field gradients, 2 runs (34 atoms): 38 s (120 k-points) and 61 s (240 k-points) on 16 vCPUs (AMD EPYC)."]}}